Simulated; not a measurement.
{"formula": "AgGaSeS", "space_group": "I2_12_12_1", "property": "refractive index and optical absorption", "method": {"name": "r²SCAN by independent particles, moved to HSE06's gap, without excitons, local fields, phonons or spin–orbit coupling", "program": "dft", "known_error": "In our tests on 54 crystals with direct gaps over 1.2 eV, it missed the refractive index measured below the gap by 3% on average, while Abbe numbers were about a quarter too high, and absorption near the edge was often only half the measured."}, "notes": ["The onsets share the error of HSE06's gap. In our tests on 80 compounds of Cu or Ag, HSE06 missed the measured gap by 0.35 eV on average, and was usually too narrow.", "The remaining notes are on the crystal's structure and ground state.", "r²SCAN puts Cu's and Ag's filled d levels too high, so such a compound's gap is typically 0.6 to 1.1 eV too narrow, and can close."], "caution": "Some of these results are doubtful; see the notes after them.", "values": {"refractive_index_at_long_wavelengths": 2.55, "electronic_permittivity": 6.49, "refractive_index_at_589_nm": 2.83, "refractive_index_at_589_nm_by_polarisation": {"along a": 2.87, "along b": 2.84, "along c": 2.78}, "birefringence_at_long_wavelengths": 0.051, "birefringence_at_589_nm": 0.091, "abbe_number": null, "onset_of_direct_absorption_at_1_per_μm_eV": 2.0, "onset_above_band_gap_eV": 0.14, "onset_of_direct_absorption_at_10_per_μm_eV": 3.15, "direct_absorption_at_589_nm_per_μm": 2.0, "efficiency_of_an_ideal_solar_cell_0.5_μm_thick_by_direct_absorption_percent": 21.9}, "structure": {"cell": {"a": 5.77, "b": 5.988, "c": 10.69}, "sites": [["Ag", "4c", 0, 0.25, 0.1057], ["Ga", "4c", 0, 0.25, 0.6228], ["Se", "4a", 0.2737, 0, 0.25], ["S", "4b", 0.25, 0.5466, 0]], "relaxed_in": "r²SCAN", "starting_structure": "a calculated one from the Open Quantum Materials Database"}, "ground_state": {"method": "r²SCAN", "program": "dft", "energy_above_hull_meV_per_atom": 4, "magnetic_order": "none"}, "notes_on_the_results": {"notes": ["Every transition is moved up by 0.61 eV, which makes the least direct gap 1.87 eV, as in HSE06. That is also its band gap.", "The transition across r²SCAN's least direct gap, at Γ, is allowed: its Kane energy 2|p|²/m is 2.4 eV, as a mean over polarisations (0.00 along a, 0.00 along b and 7.1 along c).", "Some polarisation reaches 1 per μm at 1.89 eV, and at 2.24 eV all of them do, a spread of 0.35 eV. By axis, it is first reached at 2.04 eV along a, 2.24 eV along b and 1.89 eV along c.", "Up to 9 eV, the mean ε₂, smoothed, has peaks of 5.4 at 3.7 eV, 6.0 at 4.3 eV, 8.0 at 5.8 eV and 8.6 at 7.2 eV.", "Light of 589 nm lies above the direct gap, so the index there is the real part of a complex one, which we haven't tested and which can change fast with the wavelength. The mean index rises by 0.0959 from 656 to 486 nm, for an Abbe number of 19.1, which doesn't count, since the crystal absorbs at or near those wavelengths.", "Sunlight (AM1.5G) offers 17.8 mA/cm² above the band gap of 1.87 eV, of which a film 500 nm thick on a mirror, with no reflection at its front, absorbs 15.2. With only the radiative loss of a perfect absorber with that gap, a film's efficiency would be 21.9%."]}, "run_times": {"this_property": ["HSE06 single point with band energies (8 atoms, 75 k-points, bands at 3 k-points): 66 s on 16 vCPUs (AMD EPYC).", "r²SCAN single point with independent-particle optics, 2 runs (8 atoms, 96 k-points): 12 s (1 k-point for the optics, 13 empty bands) and 3.1 min (35 empty bands) on 4 vCPUs (AMD EPYC).", "Together these used 31 vCPU-minutes."]}}